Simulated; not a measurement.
{"formula": "Ta5B6", "space_group": "Cmmm", "property": "electric field gradients and quadrupole couplings", "method": {"name": "r²SCAN", "program": "dft", "known_error": "In our tests on 74 crystals, 83 quadrupole couplings of various elements lay typically 10% from the measured ones, and within 25% four times in five, though small ones can be far off."}, "notes": ["The gradients are for atoms at rest. Vzz is the tensor's principal value of largest size. A coupling is the size of eQVzz/h, for the isotope's tabulated quadrupole moment Q (Stone, IAEA, INDC(NDS)-0833, 2021). A site's number counts its element's sites in the structure's order.", "Spin–orbit coupling is left out, which can move the gradients at and beside Ta. In our tests it moved some heavy elements' by next to nothing, and Bi's in Bi₂Se₃ by over half."], "caution": "Some of these results are doubtful; see the notes after them.", "structure": {"cell": {"a": 3.144, "b": 22.656, "c": 3.286}, "sites": [["Ta", "2a", 0, 0, 0], ["Ta", "4i", 0, 0.3857, 0], ["Ta", "4j", 0, 0.1944, 0.5], ["B", "4i", 0, 0.2733, 0], ["B", "4j", 0, 0.0825, 0.5], ["B", "4j", 0, 0.4604, 0.5]], "relaxed_in": "r²SCAN", "starting_structure": "a measured one from the Crystallography Open Database"}, "values": {"sites": {"Ta1": {"Vzz_1e21_V_per_m2": -11.8, "asymmetry": 0.91, "isotope": "181Ta", "quadrupole_coupling_size_MHz": 905, "highest_NQR_line_MHz": 177}, "Ta2": {"Vzz_1e21_V_per_m2": 4.42, "asymmetry": 0.42, "isotope": "181Ta", "quadrupole_coupling_size_MHz": 339, "highest_NQR_line_MHz": 71.3}, "Ta3": {"Vzz_1e21_V_per_m2": 5.53, "asymmetry": 0.25, "isotope": "181Ta", "quadrupole_coupling_size_MHz": 424, "highest_NQR_line_MHz": 90.3}, "B1": {"Vzz_1e21_V_per_m2": -0.38, "asymmetry": 0.46, "Vzz_axis": "along c", "isotope": "11B", "quadrupole_coupling_size_MHz": 0.377, "highest_NQR_line_MHz": 0.195}, "B2": {"Vzz_1e21_V_per_m2": -0.29, "asymmetry": 0.03, "Vzz_axis": "along c", "isotope": "11B", "quadrupole_coupling_size_MHz": 0.288, "highest_NQR_line_MHz": 0.144}, "B3": {"Vzz_1e21_V_per_m2": 0.35, "asymmetry": 0.07, "Vzz_axis": "along a", "isotope": "11B", "quadrupole_coupling_size_MHz": 0.343, "highest_NQR_line_MHz": 0.172}}}, "ground_state": {"method": "r²SCAN", "program": "dft", "energy_above_hull_meV_per_atom": 0, "magnetic_order": "none"}, "notes_on_the_results": {"notes": ["By Löwdin's projections, B1's p orbital along the axis of Vzz holds 0.95 electrons, and the two across it 0.86 each on average; B2's p orbital along the axis of Vzz holds 0.94 electrons, and the two across it 0.86 each on average; B3's p orbital along the axis of Vzz holds 0.83 electrons, and the two across it 0.90 each on average. These counts move charge from anions to cations, so they compare only between sites with like neighbours, and to about 0.03 electron. So small an imbalance says little about the gradient.", "At Ta1, Ta2 and Ta3, a coarser mesh of k-points may change the gradient by up to a quarter, or by 0.04 × 10²¹ V/m² where it is small.", "Where the asymmetry is near 1, Vzz's sign and axis say little."]}, "run_times": {"this_property": ["r²SCAN single point with electric field gradients, 2 runs (11 atoms): 6 s (1,600 k-points) and 7 s (960 k-points) on 16 vCPUs.", "r²SCAN single point (11 atoms, 960 k-points): 5 s on 16 vCPUs (AMD EPYC).", "Together these used 4.8 vCPU-minutes."]}}